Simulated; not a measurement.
{"formula": "YSc2In3Te6", "space_group": "C2/m", "property": "surface energy and work function", "of": {"face": "(1 0 -1)", "termination": "2 Te, with Te at 0.09 Å beneath it as cut"}, "method": {"name": "r²SCAN+rVV10 on a slab", "program": "dft", "known_error": "In our r²SCAN tests, work functions were 0.2 eV too low on average and up to 0.7 (37 faces of 16 crystals), and five elements' mean surface energies within 21% of measurement; compounds' are untested."}, "notes": ["The surface stress is rough: in our test on one face of a metal, it went from 0.8 to 1.9 N/m with the mesh and the thickness.", "The cut breaks 5.0 In–Te (3.29 to 3.36 Å), 3.4 Sc–Te (2.97 Å) and 1.7 Y–Te (3.05 Å) bonds per nm², for the two new faces together.", "The slab is bare and stoichiometric. A learned potential (PET-OMat) chose its cut and starting positions, from which r²SCAN+rVV10 relaxed it. A reconstruction may have been missed, and no other thickness was tried.", "The values leave out spin–orbit coupling."], "caution": "Some of these results are doubtful; see the notes after them.", "structure": {"cell": {"a": 7.382, "b": 12.769, "c": 8.295, "beta": 107.23}, "sites": [["Y", "2a", 0, 0, 0], ["Sc", "4g", 0, 0.3327, 0], ["In", "2d", 0, 0.5, 0.5], ["In", "4h", 0, 0.162, 0.5], ["Te", "4i", 0.2748, 0, 0.788], ["Te", "8j", 0.2449, 0.1725, 0.217]], "relaxed_in": "r²SCAN+rVV10", "starting_structure": "a calculated one from the Alexandria database", "slab": {"atoms": 48, "thickness_A": 12.5, "surface_cell": {"a": 9.33, "b": 12.77, "gamma": 90.0}}}, "values": {"surface_energy_J_per_m2": 0.41, "work_function_eV": null, "tensile_surface_stress_averaged_over_directions_N_per_m": 0.3, "outer_atoms_move_out_from_slab_middle_A": {"Te": 0.06}}, "ground_state": {"method": "r²SCAN+rVV10", "program": "dft", "energy_above_hull_meV_per_atom": 25, "magnetic_order": "none"}, "notes_on_the_results": {"notes": ["The crystal has next to no gap, but the slab has one of 0.23 eV, and its Fermi level is taken at the middle of that. So its levels are unreliable, and aren't given as values."]}, "run_times": {"this_property": ["The learned potential PET-OMat, first guess at the structure, which DFT may not use (12 atoms): 11 s on 4 vCPUs (AMD EPYC).", "The learned potential PET-OMat, screening and relaxations of candidate slabs, 3 runs (at most 112 atoms): from 44 s (1 face) to 6.4 min (17 faces) on 16 vCPUs, summing to 8.0 min.", "r²SCAN+rVV10 relaxation in a fixed cell, 3 runs (48 atoms, cell with vacuum): from 45 s (12 k-points, 5 steps) to 1.7 min (15 k-points, 4 steps) on 16 vCPUs, summing to 4.1 min.", "r²SCAN+rVV10 single point, 6 runs: from 40 s (12 atoms, 630 k-points) to 3.9 min (48 atoms, 30 k-points, cell with vacuum) on 16 vCPUs, summing to 14 min.", "r²SCAN+rVV10 single point with band energies, 3 runs (48 atoms, cell with vacuum): from 74 s (30 k-points, bands at 14 k-points) to 3.0 min (30 k-points, bands at 12 k-points) on 16 vCPUs, summing to 6.1 min.", "Together these used 8.6 vCPU-hours.", "These runs were for 3 cuts of its faces together."]}}